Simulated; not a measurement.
{"formula": "AgFeBr5", "space_group": "C2/c", "property": "band gap", "method": {"name": "HSE06, without phonons or spin–orbit coupling", "program": "dft", "known_error": "In our tests on 44 magnetic insulators of 3d metals, HSE06 missed the measured gap, mostly an edge of absorption, by 0.7 eV on average, and was usually too wide."}, "notes": ["Whether the gap is direct is judged in the zone of the magnetic cell, which is twice as large as the crystal's primitive cell and folds its bands.", "HSE06 can hold up moments and open a false gap in a compound that is really a metal, as many with one d electron or a mixed valence are.", "The remaining notes are on the crystal's structure and ground state.", "A non-collinear magnetic order, of which none was calculated, may be lower.", "r²SCAN+U+rVV10 can choose the wrong magnetic order, or give one to a crystal that really has none."], "caution": "The crystal's structure or ground state is in some doubt; see the notes after the results.", "structure": {"cell": {"a": 9.765, "b": 10.345, "c": 9.865, "beta": 119.02}, "sites": [["Ag", "4a", 0, 0, 0], ["Fe", "4e", 0, 0.4073, 0.25], ["Br", "4e", 0, 0.921, 0.25], ["Br", "8f", 0.0309, 0.287, 0.4611], ["Br", "8f", 0.2047, 0.4349, 0.8416]], "relaxed_in": "r²SCAN+U+rVV10 (U = 2.5 eV on Fe)", "starting_structure": "a calculated one from the Alexandria database"}, "values": {"band_gap_eV": 0.54, "gap_type": "direct", "least_direct_gap_eV": 0.54, "sizes_of_the_largest_moments_within_atomic_spheres_μB": {"Fe": 3.88, "Ag": 0.24, "Br": 0.16}}, "ground_state": {"method": "r²SCAN+U+rVV10", "program": "dft", "energy_above_hull_meV_per_atom": 85, "band_gap_eV": 0.0, "magnetic_order": "antiferromagnetic"}, "notes_on_the_results": {"notes": ["The structure was relaxed as a metal's, since r²SCAN+U+rVV10 leaves it no gap.", "The remaining notes are on the crystal's structure and ground state.", "The crystal's relaxation moved far from the starting structure.", "The crystal comes out as a metal with its U, which suits insulators: a U favours moments, and an order of charges or orbitals that would open a gap can be missed."]}, "run_times": {"this_property": ["HSE06 single point with band energies, 3 runs (28 atoms, 8 k-points, spin-polarised): from 2.2 min to 2.9 min (both of those: bands at 9 k-points) on 32 vCPUs (Intel Xeon), summing to 7.5 min.", "PBEsol+U single point, 2 runs (28 atoms, 4 k-points, spin-polarised): 12 to 16 s each on 4 vCPUs (Intel Xeon).", "PBEsol+U search for the lowest filling of the orbitals (28 atoms, 4 k-points, spin-polarised, light settings): 29 s on 4 vCPUs (Intel Xeon).", "Together these used 4.1 vCPU-hours."]}}